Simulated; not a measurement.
{"formula": "Ga2Te2Se", "space_group": "Cc", "property": "second-order optical susceptibility", "method": {"name": "r²SCAN perturbation theory to third order, for the electrons at low frequency with the ions held, on the structure from r²SCAN+rVV10", "program": "The DFT code, with our own scripts for the figures over directions", "known_error": "In our tests on CdTe, ZnGeP₂, GaAs and ZnO, whose gaps in r²SCAN are under 1.5 eV, the largest entries were 1.2, 1.2, 1.35 and 3.2 times those measured with infrared light (ZnO's by Zu et al., arXiv:2304.14532), and a smaller entry was far rougher."}, "notes": ["The response has local fields but no excitons, and keeps r²SCAN's own gap, which is about 1.1 eV on its k-mesh, though a mesh can miss the band edges.", "d is half of χ⁽²⁾, in Voigt's notation with x along a, y along b and z normal to both. Symmetry, and Kleinman's at low frequency, gives the entries that aren't listed, and all change sign in the inverted crystal.", "A powder's d is Kurtz and Perry's root mean square over orientations, which ignores phase matching. The largest d is a size, without its sign.", "The values leave out spin–orbit coupling.", "The remaining notes are on the crystal's structure and ground state.", "Without spin–orbit coupling, a narrow gap in r²SCAN+rVV10 of a compound of Sb, Te, Hg or Tl can be too wide as well as too narrow."], "values": {"powder_d_pm_per_V": 63.9, "largest_d_with_pump_and_harmonic_polarised_alike_pm_per_V": 139, "light_polarised_for_that_d": "at θ = 9° from z and φ = 0° from x", "d_pm_per_V": {"d33": -131, "d11": -45.9, "d31": 39.5, "d13": -33.9, "d32": 14.4, "d12": -0.92}, "refractive_indices_for_light_polarised": {"at θ = 85° from z and φ = 180° from x": 2.873, "along b": 2.916, "at θ = 5° from z and φ = 0° from x": 3.027}, "miller_ratio_pm_per_V": 0.143}, "structure": {"cell": {"a": 12.217, "b": 7.265, "c": 7.649, "beta": 120.12}, "sites": [["Ga", "4a", 0, 0.0576, 0], ["Ga", "4a", 0.1741, 0.4068, 0.5036], ["Te", "4a", 0.0266, 0.4117, 0.1082], ["Te", "4a", 0.2167, 0.0955, 0.6778], ["Se", "4a", 0.3695, 0.4128, 0.1265]], "relaxed_in": "r²SCAN+rVV10", "starting_structure": "a calculated one from the Open Quantum Materials Database"}, "ground_state": {"method": "r²SCAN+rVV10", "program": "dft", "energy_above_hull_meV_per_atom": 30, "magnetic_order": "none"}, "notes_on_the_results": {"notes": ["Miller's ratio is the powder's d over the cube of the mean linear susceptibility. The run bounds its own numerical error at 0.03 pm/V in an entry of d.", "The remaining notes are on the crystal's structure and ground state.", "Another structure of this formula, one from OQMD in space group Cc too but with its atoms arranged differently, lies 15 meV per atom below the crystal."]}, "run_times": {"this_property": ["r²SCAN DFPT Raman tensors and χ⁽²⁾ with their ground state (10 atoms, 48 k-points, 448-point k-mesh for the density and further k-points of its own for the field's response): 32 min on 16 vCPUs (Intel Xeon)."]}}